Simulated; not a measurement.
{"formula": "La3Au3Bi4", "space_group": "I-43d", "property": "electronic permittivity and Born charges", "method": {"name": "HSE06 perturbation theory, with the ions held, on the structure from r²SCAN+rVV10", "program": "dft", "known_error": "In our tests of HSE06 on 19 crystals without moments, the electronic permittivity was typically 2% from the measured one, and at worst 35% too low."}, "notes": ["Those differ slightly, which adds to the error of any difference between the runs, and can by itself fail a check.", "The structure's stability wasn't tested in HSE06.", "The remaining notes are on the crystal's structure and ground state.", "The ground state's band edges weren't searched for again with spin–orbit coupling, so its gap with that may be too wide. The ground state's two gaps alone don't show whether spin–orbit coupling has inverted the bands.", "Without spin–orbit coupling, the gap in r²SCAN+rVV10 of a compound of Pb, Bi or Po can be far wider than the real one, as it is in PbTe and Bi₂Te₃.", "With spin–orbit coupling a gap in r²SCAN+rVV10 is usually too narrow, unless the bands are inverted, so it needn't be nearer the real one than the gap without."], "caution": "Some of these results are doubtful; see the notes after them.", "structure": {"cell": {"a": 10.334}, "sites": [["La", "12a", 0.375, 0, 0.25], ["Au", "12b", 0.875, 0, 0.25], ["Bi", "16c", 0.0874, 0.0874, 0.0874]], "relaxed_in": "r²SCAN+rVV10", "starting_structure": "a calculated one from the Materials Project"}, "values": {"electronic_permittivity": null, "refractive_index": null, "principal_refractive_indices": null, "birefringence": null, "reflectance_below_the_gap": null, "electronic_polarisability_Å3_per_formula_unit": null, "electronic_permittivity_tensor": null, "born_charges_e": null}, "ground_state": {"method": "r²SCAN+rVV10", "program": "dft", "energy_above_hull_meV_per_atom": 0, "magnetic_order": "none"}, "notes_on_the_results": {"notes": ["The numbers that follow are only as calculated, and are too unsure to count as results. The response to a field didn't converge with the k-points of our usual mesh, and no finer one was run.", "Electronic permittivity ε∞, with the ions held: 23.63. Well below the gap and above the vibrations, the mean gives a refractive index of 4.861.", "Born charges in e, as means over directions: La +2.99 (principal values +2.30, +2.30 and +4.37), Au −0.14 (principal values −0.42, −0.42 and +0.44), Bi −2.14 (principal values −2.60, −1.92 and −1.92).", "Where the gap without exact exchange is narrow or closed, as it is here, HSE06's electronic permittivity can be far off.", "Spin–orbit coupling may invert the bands, and these values, which leave it out, could then be far off."]}, "run_times": {"this_property": ["HSE06 single point (20 atoms, 3×3×3 k-mesh): 77 s on 16 vCPUs (AMD EPYC).", "HSE06 DFPT permittivity and Born charges with their ground state (20 atoms, 3×3×3 k-mesh): 12 min on 32 vCPUs (AMD EPYC).", "r²SCAN DFPT permittivity and Born charges with their ground state (20 atoms, 3×3×3 k-mesh): 93 s on 16 vCPUs (AMD EPYC).", "r²SCAN DFPT permittivity and Born charges with their ground state (20 atoms, 5×5×5 k-mesh, further k-points of its own for the field's response): 3.4 min on 16 vCPUs (AMD EPYC).", "Together these used 8.3 vCPU-hours."]}}